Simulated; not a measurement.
{"formula": "Na4CoAuO5", "space_group": "Cmcm", "property": "band gap", "method": {"name": "HSE06, without phonons or spin–orbit coupling, but for the values that name the coupling", "program": "dft", "known_error": "In our tests on 44 magnetic insulators of 3d metals, HSE06 missed the measured gap, mostly an edge of absorption, by 0.7 eV on average, and was usually too wide."}, "notes": ["HSE06's band edges were sought on its k-mesh, at points where the ground state's bands lie at or near their edges, and where its own levels pointed to a narrower gap. So a place that symmetry doesn't fix is usually taken from those bands, and is only rough.", "Excitations within a partly filled d shell can absorb light far below this gap.", "That is with the moments along c, and is only an estimate, since a magnet's band edges may be other states in the two methods.", "Coordinates of k are in the reciprocal axes of the conventional cell.", "The remaining notes are on the crystal's structure and ground state.", "r²SCAN+U can choose the wrong magnetic order, or give one to a crystal that really has none."], "structure": {"cell": {"a": 9.44, "b": 5.772, "c": 10.445}, "sites": [["Na", "8e", 0.3298, 0, 0], ["Na", "8g", 0.1857, 0.1741, 0.25], ["Co", "4c", 0, 0.7287, 0.25], ["Au", "4a", 0, 0, 0], ["O", "4c", 0, 0.4256, 0.25], ["O", "16h", 0.1399, 0.1529, 0.6169]], "relaxed_in": "r²SCAN+U (U = 2.3 eV on Co)", "starting_structure": "a measured one from the Crystallography Open Database"}, "values": {"band_gap_eV": 3.86, "gap_type": "direct", "valence_top_at": "near k = (0.61, 0, 0)", "conduction_bottom_at": "near k = (0.61, 0, 0)", "least_direct_gap_eV": 3.86, "band_gap_with_spin_orbit_eV": 3.81, "sizes_of_the_largest_moments_within_atomic_spheres_μB": {"Co": 2.82, "O": 0.38}}, "ground_state": {"method": "r²SCAN+U", "program": "dft", "energy_above_hull_meV_per_atom": 12, "band_gap_eV": 2.51, "band_gap_with_spin_orbit_eV": 2.46, "magnetic_order": "antiferromagnetic"}, "notes_on_the_results": {"notes": ["The gap with spin–orbit coupling is HSE06's, less the 0.05 eV that the coupling takes from the gap in r²SCAN+U on this structure."]}, "run_times": {"this_property": ["HSE06 single point with band energies (22 atoms, 32 k-points, bands at 5 k-points, spin-polarised): 2.3 min on 16 vCPUs (AMD EPYC)."]}}